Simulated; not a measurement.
{"formula": "BaCuIn2Ge", "space_group": "I4mm", "property": "optical response and colour of a metal", "method": {"name": "r²SCAN", "program": "dft", "known_error": "In our tests on 21 metals, its reflectance near 633 nm missed the measured one by 4 percentage points in the median, but by 19 to 28 in copper, TiN and AuAl₂, and in an earlier test by 38 in VN."}, "notes": ["The spectrum is that of independent particles, without local fields or spin–orbit coupling. The free electrons' damping isn't calculated, but taken as 0.1 eV. The transitions between bands are smeared by 0.1 eV, and their lifetimes, which would smooth peaks and dips, are left out.", "A reflectance is a flat surface's at normal incidence, and the colour is that of its mirror reflection in daylight. They and ε are means over polarisations. The film is free-standing and has that mean ε, and the sunlight is AM1.5G. The sphere is far smaller than the wavelength, and a value for a range is a mean over photon energy.", "r²SCAN puts the filled d bands of Cu too high, so any transitions from them begin too low, in a true metal by some tenths of an eV.", "The lowest plasmon is taken as the first energy at which ε₁ rises through zero with an ε₂ under 2, or under 5 if that zero is sharp. The strongest peak of energy loss can lie far higher. Over 8 eV ε₁ often grazes zero, so the plasmon can be many eV wide, and another zero could have counted. Its energy hasn't been tested against measurement."], "structure": {"cell": {"a": 4.602, "c": 11.516}, "sites": [["Ba", "2a", 0, 0, 0], ["Cu", "2a", 0, 0, 0.3775], ["In", "4b", 0, 0.5, 0.2528], ["Ge", "2a", 0, 0, 0.5925]], "relaxed_in": "r²SCAN", "starting_structure": "a guess, made by putting other elements into another crystal's structure, and relaxing or resizing it with learned potentials"}, "values": {"unscreened_plasma_energy_of_free_electrons_eV": 4.23, "least_unscreened_plasma_energy_over_polarisations_eV": 2.5, "polarisation_of_plasmon_and_onset": "across c", "lowest_plasmon_eV": 11.79, "interband_onset_eV": null, "reflectance_percent": {"450 nm": 59, "550 nm": 57, "633 nm": 55, "650 nm": 55}, "permittivity_at_633_nm": {"ε1": 4.2, "ε2": 26}, "interband_ε2": {"0.5 eV": 25, "0.75 eV": 18, "1 eV": 11, "1.25 eV": 20, "1.5 eV": 24, "2 eV": 25, "3 eV": 15, "5 eV": 5.5}, "colour_CIELAB": {"L*": 80, "a*": 0, "b*": -2, "C*": 2}, "sunlight_absorbed_by_an_opaque_piece_percent": 43, "daylight_through_a_10_nm_film_percent": 18, "width_of_hyperbolic_range_eV": 0.1, "absorption_of_a_small_sphere_in_water_um2_per_um3": {"400 to 700 nm": 12, "700 to 1350 nm": 5.7}, "mean_interband_ε2_from_800_to_2500_nm": 18}, "ground_state": {"method": "r²SCAN", "program": "dft", "energy_above_hull_meV_per_atom": 7, "magnetic_order": "none"}, "notes_on_the_results": {"notes": ["The free electrons' plasma energy is 4.23 eV (4.9 across c and 2.5 along c). The plasmon is given for light polarised across c, where the crystal conducts best. That polarisation's ε₁ first rises through zero at 1.12 eV, but with an ε₂ of 12 that is too damped to count as a plasmon. The lowest zero that is sharp, or has little loss, is the plasmon at 11.79 eV.", "Up to 8 eV, the mean ε₂ of the transitions between bands has a local peak of 25 at 1.8 eV. For light polarised across c, the ε₂ of the transitions between bands is already over 1 at 0.3 eV, the lowest energy that is looked at, so no onset is given. A clear window, in which it stays under 1 just above the plasmon, is looked for only where the plasmon lies under 5 eV.", "At 633 nm, by axis, ε is 6.5 + 24i across c and −0.58 + 28i along c. Depending on the polarisation, it reflects 53% across c and 59% along c, a contrast of 6 points.", "Between 0.5 and 5 eV, a small sphere of it in water absorbs with its most prominent peak at 1.07 eV, where its cross-section for each volume is 7.3 μm² per μm³ and ε is −3.5 + 11i for the polarisation that absorbs most. By 5 eV that cross-section has risen further, to 95. The sphere's plasmon needs ε₁ near −3.5 and a small ε₂.", "From 0.64 eV to 0.74 eV the crystal is hyperbolic: ε₁ is negative for one polarisation and positive for another, and in both larger in size than ε₂. The loss matters least at 0.68 eV, where ε is −45 + 28i across c and 20 + 19i along c. Its lower end is set by the positive ε₁, and just beyond it ε is 18 + 18i along c. Its upper end is set by the positive ε₁, and just beyond it ε is 21 + 21i along c."]}, "run_times": {"this_property": ["r²SCAN single point with independent-particle optics (5 atoms, 512 k-points, 40 empty bands, k·p interpolation between the k-points): 4.7 min on 4 vCPUs (AMD EPYC)."]}}